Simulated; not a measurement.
{"formula": "Hf2ZrCo", "space_group": "Cmcm", "property": "orbital make-up of the electronic states", "method": {"name": "r²SCAN, with Löwdin's projections of the states", "program": "our DFT code", "known_error": "In our tests on 61 crystals, our DFT code and VASP agreed within 0.05 eV on a centre and 1 point on a share nine times in ten, but another choice of orbitals often changes a share by 10 to 60% of itself, and typically moves a centre by 0.1 eV, or by 0.3 for an early metal's d and 0.7 for a metal's p."}, "notes": ["Our DFT code projects the states on free atoms' orbitals, made orthogonal by Löwdin's method, and our own script averages over energy, so counts and shares are approximate.", "A shell's centre is the mean energy of the middle 80% of its filled states, over all its element's atoms, and its marks are the means around their 10% and 90% points. Its count includes its share of the bonds, so a formally empty shell has one too.", "Energies are from the Fermi level, and states are counted down to −12 eV, or −17 for Hf 5d and Zr 4d. A shell may have gaps between its marks, so its centre is a mean and needn't be a level. Weight in a distant band can pull a mark far out, and the centre too.", "Densities of states are of both spins, and are converged to about 5%, except beside narrow peaks and in dips. Those at the Fermi level are averaged over about 0.1 eV, so beside a steep edge they take in its tail.", "The rest of the states lies in shells that aren't named, such as most elements' outer s, or in no orbital, as between the atoms. Most metals' empty p shells aren't projected on, so their neighbours' counts and shares take in part of that weight.", "These states are calculated without spin–orbit coupling, which would split Hf 5d.", "The remaining notes are on the crystal's structure and ground state.", "r²SCAN puts the magnetic metals Cr, Fe and Co too low in energy beside many of their compounds, so one that has been made can seem unstable, most of all where that element is among its competing phases."], "caution": "The crystal's structure or ground state is in some doubt; see the notes after the results.", "values": {"filled_shells": {"Hf 5d": {"electrons_per_atom": 3.1, "centre_eV": -1.84, "lower_mark_eV": -3.6, "upper_mark_eV": -0.4}, "Zr 4d": {"electrons_per_atom": 3.1, "centre_eV": -1.65, "lower_mark_eV": -3.6, "upper_mark_eV": -0.3}, "Co 3d": {"electrons_per_atom": 7.8, "centre_eV": -2.24, "lower_mark_eV": -3.3, "upper_mark_eV": -1.1}}, "states_at_the_fermi_level_per_eV_per_atom": 1.1, "mean_states_per_eV_per_atom_in_ranges_from_the_fermi_level": {"−1.5 to 0 eV": 1.04, "−0.3 to 0 eV": 0.87, "0 to 0.3 eV": 1.15, "0 to 1.5 eV": 0.95}, "shares_at_the_fermi_level_percent": {"Hf 5d": 42, "Zr 4d": 28, "Co 3d": 15, "the rest": 15}, "states_at_the_fermi_level_per_eV_per_atom_of_its_element": {"Hf 5d": 0.93, "Zr 4d": 1.25, "Co 3d": 0.65}}, "structure": {"cell": {"a": 3.233, "b": 10.943, "c": 8.804}, "sites": [["Hf", "8f", 0, 0.1363, 0.0589], ["Zr", "4c", 0, 0.4263, 0.25], ["Co", "4c", 0, 0.7333, 0.25]], "relaxed_in": "r²SCAN", "starting_structure": "a calculated one from the Alexandria database"}, "ground_state": {"method": "r²SCAN", "program": "our DFT code", "energy_above_hull_meV_per_atom": 68, "magnetic_order": "antiferromagnetic"}, "notes_on_the_results": {"notes": ["Within 1.5 eV of the Fermi level the density of states, per eV and atom and averaged over about 0.1 eV, is highest (1.20) at −0.60 eV. Within 1.5 eV of the Fermi level it is lowest (0.69) at +0.85 eV.", "The remaining notes are on the crystal's structure and ground state.", "DFT often gives a metal weak moments that the real one lacks, so this one's may not be real."]}, "run_times": {"this_property": ["Our DFT code, r²SCAN single point with density of states, 2 runs (16 atoms, 176 k-points, 960-point k-mesh for the density of states, spin-polarised): 1.9 to 2.4 min each on 16 vCPUs."]}}